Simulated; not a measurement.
{"formula": "SrCa2O3", "space_group": "P-3m1", "property": "Seebeck coefficient against doping and temperature", "of": {"carriers": "holes"}, "method": {"name": "Boltzmann equation at a constant relaxation time, on r²SCAN's bands with spin–orbit coupling", "program": "The DFT code and BoltzTraP2 26.3.1", "known_error": "In our only tests with gaps over 1 eV in r²SCAN, on three oxides and TiCoSb, whose gaps reach 2.2 eV, it fell short of all 14 measured coefficients, typically by a third. Our checks add no k-points between the lines that a note describes, so a value can occasionally be off by several times what they show, above all where many bands cross near an edge, as in a supercell."}, "notes": ["Each mass is that of one parabolic band with as many holes and the same conductivity or Seebeck coefficient.", "The values without an axis are for grains of all orientations side by side.", "While one sign of carrier conducts, the coefficient depends on how the relaxation time changes with energy, and not on its length. The second set of values has scattering in proportion to the density of states, which in doped crystals missed measurements by more, nearly always falling short, and sometimes had the wrong sign.", "Doping only moves the Fermi level in the static crystal's bands, which is crude at 10²¹ per cm³. Phonon drag and polarons are left out, and whether the crystal can be so doped or so heated isn't calculated.", "The remaining notes are on the crystal's structure and ground state.", "The gap in r²SCAN is typically 20 to 30% too narrow, by our tests."], "caution": "Some of these results are doubtful; see the notes after them.", "structure": {"cell": {"a": 3.474, "c": 8.536}, "sites": [["Sr", "1a", 0, 0, 0], ["Ca", "2d", "1/3", "2/3", 0.3401], ["O", "1b", 0, 0, 0.5], ["O", "2d", "1/3", "2/3", 0.8198]], "relaxed_in": "r²SCAN", "starting_structure": "a calculated one from the Open Quantum Materials Database"}, "values": {"net_doping_per_cm3": [1e+18, 1e+19, 1e+20, 1e+21], "seebeck_coefficient_microvolt_per_K": {"300 K": [654, 457, 269, 116], "600 K": [771, 573, 377, 195], "900 K": [836, 637, 440, 249]}, "seebeck_coefficient_with_scattering_by_density_of_states_microvolt_per_K": {"300 K": [543, 348, 178, 68], "600 K": [676, 478, 286, 118], "900 K": [744, 545, 349, 164]}, "seebeck_coefficient_by_axis_microvolt_per_K": {"a": {"300 K": [659, 462, 272, 118], "600 K": [774, 576, 380, 197], "900 K": [838, 639, 442, 251]}, "c": {"300 K": [645, 449, 264, null], "600 K": [765, 567, 371, null], "900 K": [null, null, null, null]}}, "conductivity_over_relaxation_time_1e18_per_ohm_m_s": {"300 K": [0.016, 0.16, 1.6, 16], "600 K": [0.015, 0.15, 1.5, 15], "900 K": [0.013, 0.13, 1.3, 13]}, "conductivity_over_relaxation_time_by_axis_1e18_per_ohm_m_s": {"a": {"300 K": [0.015, 0.15, 1.6, 16], "600 K": [0.015, 0.15, 1.5, 15], "900 K": [0.014, 0.14, 1.4, 13]}, "c": {"300 K": [0.016, 0.16, 1.6, 16], "600 K": [0.015, 0.15, 1.5, null], "900 K": [null, null, null, null]}}, "fermi_level_below_the_valence_band_top_eV": {"300 K": [-0.12, -0.05, 0.01, 0.11], "600 K": [-0.31, -0.19, -0.07, 0.08], "900 K": [-0.53, -0.35, -0.17, 0.02]}, "conductivity_mass_in_electron_masses": {"300 K": [1.8, 1.8, 1.8, 1.8], "600 K": [1.8, 1.8, 1.9, 1.9], "900 K": [2.1, 2.1, 2.1, 2.2]}, "seebeck_mass_in_electron_masses": {"300 K": [3.5, 3.5, 3.7, 4.3], "600 K": [4.3, 4.3, 4.3, 4.6], "900 K": [4.7, 4.7, 4.7, 4.9]}, "highest_power_factor_over_relaxation_time_1e10_W_per_m_K2_s": {"300 K": 22, "600 K": 56, "900 K": 81}, "doping_at_that_power_factor_per_cm3": {"300 K": 1e+21, "600 K": 1e+21, "900 K": 1e+21}, "seebeck_coefficient_at_that_power_factor_microvolt_per_K": {"300 K": 116, "600 K": 195, "900 K": 249}, "gap_of_these_bands_eV": 3.94}, "ground_state": {"method": "r²SCAN", "program": "dft", "energy_above_hull_meV_per_atom": 25, "magnetic_order": "none"}, "notes_on_the_results": {"notes": ["The bands have a gap of 3.94 eV, against a gap of 3.95 eV without spin–orbit coupling.", "Within 0.3 eV of their top, the valence bands have maxima at Γ (one valley), at Γ (one valley, 0.02 eV lower), at Γ (one valley, 0.06 eV lower) and at a point near k = (0.07, 0.07, 0.5) (one valley, 0.26 eV lower). Here k is in the reciprocal axes of the conventional cell. Valleys with a barrier of under 15 meV between them count as one. Where two bands cross, the interpolation can make the crossing look like a valley.", "The sums count the calculated bands' states within 1.2 eV of the band edges, with BoltzTraP2's limit on the Fermi function's argument (fd._FD_XMAX) set to 60. For the second set, our script finds the mean squared velocity at each energy in bins of 0.005 meV, on up to eight randomly shifted k-meshes.", "BoltzTraP2 interpolated the bands from 432 k-points that symmetry leaves distinct, and misses further points near the edges by about 2 meV. The crystal's lattice planes lie up to 8.5 Å apart, so each k-point near a band edge was put on a line of 20 across the zone, at right angles to those planes. As a check, the sums were repeated with lines of half as many, and with a Fourier series that is smoother from one line to the next, each time with other random shifts. That changes the given tables of Seebeck coefficients and conductivities by 5% or less, with a coefficient's size taken as at least 86 μV/K and at most 500. Any that it changes by over 5%, or doesn't give, is null, as is an axis's coefficient wherever its conductivity is. So is any mass or power factor that rests on one, or itself changes by over 10%, or whose best doping isn't settled.", "The highest power factor is sought among the dopings of 10¹⁷ to 10²¹ per cm³ that give the coefficient the carriers' own sign, and leave the Fermi level within 0.5 eV of the gap. At 300, 600 and 900 K it is still rising at one of those limits."]}, "run_times": {"this_property": ["r²SCAN+SOC single point with band energies, 2 runs (6 atoms, 144 k-points): 10 s (bands at 60 k-points) and 10 s (bands at 98 k-points) on 16 vCPUs (AMD EPYC).", "r²SCAN+SOC single point with band energies, 2 runs (6 atoms, 144 k-points, bands at 160 k-points): 58 to 68 s each on 4 vCPUs (Intel Xeon).", "BoltzTraP2, band interpolation and Boltzmann transport, 3 runs (6 atoms, 9 bands): from 18 s (222 irreducible k-points) to 27 s (432 irreducible k-points) on 4 vCPUs (AMD EPYC), summing to 69 s.", "BoltzTraP2, band interpolation and search for valleys (6 atoms, 9 bands, 118 irreducible k-points): 2 s on 4 vCPUs (Intel Xeon).", "Together these used 18 vCPU-minutes."]}}